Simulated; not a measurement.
{"formula": "Ba3CrN4", "space_group": "Pnma", "property": "elastic stiffness", "method": {"name": "r²SCAN, from the stresses under strains of about 1% with the atoms relaxed, at 0 K", "program": "dft", "known_error": "In our tests of r²SCAN on semiconductors and insulators without moments, the bulk modulus was typically 6% from the measured one (167 crystals), and the shear modulus 4%, mostly too high (57)."}, "notes": ["The constants are the independent ones, in Voigt's notation, with x along a and y in the plane of a and b.", "The first three moduli are a polycrystal's, as Hill's means of Reuss's and Voigt's bounds, and they give the sound speeds and the Debye temperature. The hydrostatic bulk modulus is a single crystal's, in the limit of zero pressure. The minimum conductivity is Cahill's estimate of what vibrations alone would carry in the same solid fully disordered, at high temperature, and isn't the crystal's.", "An elastically stable crystal can still have unstable vibrations.", "The remaining notes are on the crystal's structure and ground state.", "The gap in r²SCAN is typically 20 to 30% too narrow, by our tests."], "structure": {"cell": {"a": 7.75, "b": 9.554, "c": 7.903}, "sites": [["Ba", "4c", 0.1542, 0.25, 0.0813], ["Ba", "8d", 0.0493, 0.5451, 0.2829], ["Cr", "4c", 0.2212, 0.25, 0.516], ["N", "4c", 0.014, 0.25, 0.4343], ["N", "4c", 0.2083, 0.25, 0.7381], ["N", "8d", 0.1698, 0.5986, 0.9558]], "relaxed_in": "r²SCAN", "starting_structure": "a calculated one from the Alexandria database"}, "values": {"bulk_modulus_GPa": 76.6, "shear_modulus_GPa": 28.5, "young_modulus_GPa": 76.1, "poisson_ratio": 0.33, "elastically_stable": true, "elastic_constants_GPa": {"C11": 152, "C12": 59.6, "C13": 51.6, "C22": 86.3, "C23": 62.7, "C33": 117, "C44": 22.9, "C55": 33.3, "C66": 33.8}, "density_g_per_cm3": 5.9, "hydrostatic_bulk_modulus_GPa": 75.0, "bulk_modulus_bounds_GPa": [75.0, 78.1], "shear_modulus_bounds_GPa": [26.9, 30.1], "universal_anisotropy_index": 0.63, "bulk_over_shear_modulus": 2.69, "young_moduli_along_x_y_z_GPa": [110, 44.8, 70.5], "linear_compressibilities_along_x_y_z_per_TPa": [2.52, 7.27, 3.55], "longitudinal_sound_speed_km_per_s": 4.41, "transverse_sound_speed_km_per_s": 2.2, "mean_sound_speed_km_per_s": 2.47, "debye_temperature_K": 279, "minimum_lattice_thermal_conductivity_W_per_m_K": 0.71}, "ground_state": {"method": "r²SCAN", "program": "dft", "energy_above_hull_meV_per_atom": 27, "magnetic_order": "none"}, "notes_on_the_results": {"notes": ["The remaining notes are on the crystal's structure and ground state.", "The crystal lies 27 meV per atom above another structure of this formula, one built by analogy with a form of Sr₃CrN₄, in space group Pbca."]}, "run_times": {"this_property": ["r²SCAN relaxation in a fixed cell for the elastic constants, 7 runs (32 atoms, 36 k-points): from 21 s (4 steps) to 39 s (6 steps) on 16 vCPUs (AMD EPYC), summing to 4.0 min."]}}